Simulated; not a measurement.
{"formula": "CaSc2Se3", "space_group": "Immm", "property": "orbital make-up of the electronic states", "method": {"name": "r²SCAN, with Löwdin's projections of the states", "program": "our DFT code", "known_error": "In our tests on 61 crystals, our DFT code and VASP agreed within 0.05 eV on a centre and 1 point on a share nine times in ten, but another choice of orbitals often changes a share by 10 to 60% of itself, and typically moves a centre by 0.1 eV, or by 0.3 for an early metal's d and 0.7 for a metal's p."}, "notes": ["Our DFT code projects the states on free atoms' orbitals, made orthogonal by Löwdin's method, and our own script averages over energy, so counts and shares are approximate.", "A shell's centre is the mean energy of the middle 80% of its filled states, over all its element's atoms, and its marks are the means around their 10% and 90% points. Its count includes its share of the bonds, so a formally empty shell has one too.", "Energies are from the Fermi level, and states are counted down to −17 eV. A shell may have gaps between its marks, so its centre is a mean and needn't be a level. Weight in a distant band can pull a mark far out, and the centre too.", "Densities of states are of both spins, and are converged to about 5%, except beside narrow peaks and in dips. Those at the Fermi level are averaged over about 0.1 eV, so beside a steep edge they take in its tail.", "The rest of the states lies in shells that aren't named, such as most elements' outer s, or in no orbital, as between the atoms. Most metals' empty p shells aren't projected on, so their neighbours' counts and shares take in part of that weight.", "The empty d shell of Ca is projected on for the shares, and not for the counts.", "The d shells of Ca and Sc are wide enough to take in part of the neighbours' states, so their weight in the filled states and at the Fermi level can be too high.", "These states are calculated without spin–orbit coupling, which would split Se 4p."], "values": {"filled_shells": {"Sc 3d": {"electrons_per_atom": 1.9, "centre_eV": -3.15, "lower_mark_eV": null, "upper_mark_eV": -0.2}, "Se 4p": {"electrons_per_atom": 5.0, "centre_eV": -4.94, "lower_mark_eV": -6.3, "upper_mark_eV": -3.9}}, "states_at_the_fermi_level_per_eV_per_atom": 0.48, "mean_states_per_eV_per_atom_in_ranges_from_the_fermi_level": {"−1.5 to 0 eV": 0.22, "−0.3 to 0 eV": 0.42, "0 to 0.3 eV": 0.57, "0 to 1.5 eV": 1.24}, "shares_at_the_fermi_level_percent": {"Sc 3d": 79, "Ca 3d": 9, "Se 4p": 6, "the rest": 6}, "states_at_the_fermi_level_per_eV_per_atom_of_its_element": {"Ca 3d": 0.25, "Sc 3d": 1.15, "Se 4p": 0.056}}, "structure": {"cell": {"a": 3.943, "b": 5.621, "c": 11.869}, "sites": [["Ca", "2a", 0, 0, 0], ["Sc", "4i", 0, 0, 0.3393], ["Se", "2d", 0.5, 0, 0.5], ["Se", "4j", 0.5, 0, 0.1765]], "relaxed_in": "r²SCAN", "starting_structure": "a calculated one from the Alexandria database"}, "ground_state": {"method": "r²SCAN", "program": "our DFT code", "energy_above_hull_meV_per_atom": 67, "magnetic_order": "none"}, "notes_on_the_results": {"notes": ["Part of Sc 3d lies far down, among the s bands, which pull its lower mark down to −8.7 eV, so that isn't given as a value.", "Within 1.5 eV of the Fermi level the density of states, per eV and atom and averaged over about 0.1 eV, is highest (2.10) at +1.30 eV. Unaveraged, it is under 0.002, as in a gap or a very light band, from about −2.88 to −1.43 eV."]}, "run_times": {"this_property": ["Our DFT code, r²SCAN single point with density of states, 2 runs (6 atoms, 10×10×10 k-mesh, 18×18×18 k-mesh for the density of states): 21 to 27 s each on 16 vCPUs (AMD EPYC).", "Of these, the runs added for the analysis of the shells (methods run: r²SCAN) used 5.6 vCPU-minutes.", "Of these, the runs added for the analysis of the Fermi level (methods run: r²SCAN) used 7.2 vCPU-minutes.", "A calculation may also rest on runs that weren't added for it."]}}